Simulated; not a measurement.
{"formula": "ZrTi2Zn", "space_group": "P4/mmm", "property": "plasma frequency and Fermi velocity", "method": {"name": "r²SCAN", "program": "Our DFT code and BoltzTraP2 26.3.1", "known_error": "In our tests on 28 metals, its plasma frequencies missed the measured ones by 13% in the median and were mostly too high, most of all in the magnets Fe and FeSn, at 1.7 and 2.6 times the measured."}, "notes": ["BoltzTraP2 interpolated the bands from 2312 irreducible k-points. The sums over the Fermi surface are at 300 K, without spin–orbit coupling. The plasma frequency is Drude's, unscreened. All electrons are taken to have one mean free path λ, which isn't calculated. Correlations that make electrons heavier are left out.", "These are the figures of the magnetic order that is given, and can change much with that order.", "The remaining notes are on the crystal's structure and ground state.", "r²SCAN can give a metal moments that are too large, or that the real one lacks, and can choose the wrong order."], "values": {"plasma_frequency_eV": 2.28, "rms_fermi_velocity_1e5_m_per_s": 2.33, "resistivity_times_mean_free_path_1e-16_ohm_m2": 24.6, "lowest_plasma_frequency_eV": 2.25, "highest_plasma_frequency_eV": 2.35, "resistivity_times_mean_free_path_along_best_axis_1e-16_ohm_m2": 24.0, "resistivity_times_mean_free_path_along_worst_axis_1e-16_ohm_m2": 25.9}, "structure": {"cell": {"a": 4.123, "c": 4.176}, "sites": [["Zr", "1a", 0, 0, 0], ["Ti", "2e", 0, 0.5, 0.5], ["Zn", "1c", 0.5, 0.5, 0]], "relaxed_in": "r²SCAN", "starting_structure": "a calculated one from the Alexandria database"}, "ground_state": {"method": "r²SCAN", "program": "our DFT code", "energy_above_hull_meV_per_atom": 59, "magnetic_order": "antiferromagnetic"}, "repeats": [{"of": "a sum over the Fermi surface", "report": ["Fermi surface at 300 K, on the structure that our DFT code relaxed, by BoltzTraP2 on VASP's bands in r²SCAN without spin–orbit coupling.", "The plasma frequency is 2.26 eV in the ab plane and 2.34 along c, with a root mean square of 2.29. The root-mean-square velocity is 2.30 × 10⁵ m/s. On its own k-mesh and at 300 K, this sum has 0.67 states per eV and atom at the Fermi level.", "With one mean free path for all electrons, the resistivity times that path is 23.7 × 10⁻¹⁶ Ω m² in the ab plane and 25.9 along c, with a harmonic mean of 24.4.", "Each run chooses its own uniform k-mesh, which here has 30,720 points, so part of any difference from another run may be the mesh's."], "run_times": {"this_calculation": ["BoltzTraP2, band interpolation and Boltzmann transport, 5 runs (8 atoms): from 5 s (12 bands, 65 irreducible k-points) to 52 s (14 bands, 2,312 irreducible k-points) on 4 vCPUs (AMD EPYC), summing to 82 s."]}}], "notes_on_the_results": {"notes": ["The plasma frequency is 2.25 eV in the ab plane and 2.35 along c, with a root mean square of 2.28. On their own k-mesh, these sums have 0.65 states per eV and atom at the Fermi level.", "The resistivity times λ is 24.0 × 10⁻¹⁶ Ω m² in the ab plane and 25.9 along c, with a harmonic mean of 24.6."]}, "run_times": {"this_property": ["Our DFT code, r²SCAN single point with band energies, 11 runs (8 atoms, 1,568 k-points, spin-polarised): from 22 s (bands at 147 k-points) to 46 s (bands at 771 k-points) on 16 vCPUs, summing to 5.8 min.", "BoltzTraP2, band interpolation and Boltzmann transport, 5 runs (8 atoms): from 4 s (12 bands, 65 irreducible k-points) to 48 s (14 bands, 2,312 irreducible k-points) on 4 vCPUs (AMD EPYC), summing to 75 s.", "Together these used 97 vCPU-minutes."]}}